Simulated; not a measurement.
{"formula": "Ba2Zn3Ga5", "space_group": "Ibam", "property": "orbital make-up of the electronic states", "method": {"name": "r²SCAN, with Löwdin's projections of the states", "program": "our DFT code", "known_error": "In our tests on 61 crystals, our DFT code and VASP agreed within 0.05 eV on a centre and 1 point on a share nine times in ten, but another choice of orbitals often changes a share by 10 to 60% of itself, and typically moves a centre by 0.1 eV, or by 0.3 for an early metal's d and 0.7 for a metal's p."}, "notes": ["Our DFT code projects the states on free atoms' orbitals, made orthogonal by Löwdin's method, and our own script averages over energy, so counts and shares are approximate.", "A shell's centre is the mean energy of the middle 80% of its filled states, over all its element's atoms, and its marks are the means around their 10% and 90% points. Its count includes its share of the bonds, so a formally empty shell has one too.", "In our tests against measurement (in arXiv:1505.05245 and arXiv:2007.11150), r²SCAN put the d states of Zn and Cd 1.6 to 3.2 eV too high.", "Energies are from the Fermi level, and states are counted down to −17 eV. A shell may have gaps between its marks, so its centre is a mean and needn't be a level. Weight in a distant band can pull a mark far out, and the centre too.", "Densities of states are of both spins, and are converged to about 5%, except beside narrow peaks and in dips. Those at the Fermi level are averaged over about 0.1 eV, so beside a steep edge they take in its tail.", "The rest of the states lies in shells that aren't named, such as most elements' outer s, or in no orbital, as between the atoms. Most metals' empty p shells aren't projected on, so their neighbours' counts and shares take in part of that weight.", "The empty d shell of Ba is projected on for the shares, and not for the counts.", "The d shell of Ba is wide enough to take in part of the neighbours' states, so its weight at the Fermi level can be too high.", "These states are calculated without spin–orbit coupling, which would split Ba 5p."], "structure": {"cell": {"a": 10.937, "b": 12.683, "c": 6.34}, "sites": [["Ba", "8j", 0.2506, 0.1255, 0], ["Zn", "4a", 0, 0, 0.25], ["Zn", "8j", 0.1273, 0.3757, 0], ["Ga", "4b", 0.5, 0, 0.25], ["Ga", "8g", 0, 0.2483, 0.25], ["Ga", "8j", 0.1297, 0.8753, 0]], "relaxed_in": "r²SCAN", "starting_structure": "a guess, made by putting other elements into a known structure and scaling its cell"}, "values": {"filled_shells": {"Ba 5p": {"electrons_per_atom": 5.9, "centre_eV": -13.31, "lower_mark_eV": -13.5, "upper_mark_eV": -12.1}, "Zn 3d": {"electrons_per_atom": 10.0, "centre_eV": -7.34, "lower_mark_eV": -7.6, "upper_mark_eV": -7.1}, "Ga 4s": {"electrons_per_atom": 1.4, "centre_eV": -5.98, "lower_mark_eV": -8.8, "upper_mark_eV": -2.2}, "Ga 4p": {"electrons_per_atom": 2.7, "centre_eV": -2.55, "lower_mark_eV": -7.8, "upper_mark_eV": -0.4}}, "states_at_the_fermi_level_per_eV_per_atom": 0.35, "mean_states_per_eV_per_atom_in_ranges_from_the_fermi_level": {"−1.5 to 0 eV": 0.52, "−0.3 to 0 eV": 0.41, "0 to 0.3 eV": 0.34, "0 to 1.5 eV": 0.27}, "shares_at_the_fermi_level_percent": {"Ga 4p": 57, "Ba 5d": 26, "Ga 4s": 6, "Zn 3d": 1, "the rest": 10}, "states_at_the_fermi_level_per_eV_per_atom_of_its_element": {"Ba 5d": 0.46, "Zn 3d": 0.013, "Ga 4s": 0.04, "Ga 4p": 0.4}}, "ground_state": {"method": "r²SCAN", "program": "our DFT code", "energy_above_hull_meV_per_atom": 20, "magnetic_order": "none"}, "notes_on_the_results": {"notes": ["Within 1.5 eV of the Fermi level the density of states, per eV and atom and averaged over about 0.1 eV, is highest (0.62) at −0.80 eV. It stays above half of that from −1.88 to +0.28 eV, which reaches beyond those 1.5 eV. Within 1.5 eV of the Fermi level it is lowest (0.19) at +1.00 eV."]}, "run_times": {"this_property": ["Our DFT code, r²SCAN single point with density of states, 2 runs (20 atoms, 6×6×6 k-mesh, 12×12×12 k-mesh for the density of states): 3.1 to 3.7 min each on 16 vCPUs (Intel Xeon).", "Of these, the runs added for the analysis of the shells (methods run: r²SCAN) used 50 vCPU-minutes.", "Of these, the runs added for the analysis of the Fermi level (methods run: r²SCAN) used 59 vCPU-minutes.", "A calculation may also rest on runs that weren't added for it."]}}